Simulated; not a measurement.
{"formula": "Hg3SeS2", "space_group": "Cmc2_1", "property": "Seebeck coefficient against doping and temperature", "of": {"carriers": "holes"}, "method": {"name": "Boltzmann equation at a constant relaxation time, on HSE06's bands with spin–orbit coupling, as our own script fitted them to its levels and r²SCAN's", "program": "The DFT code and BoltzTraP2 26.3.1", "known_error": "In our tests on five undoped semimetals at 300 K, it had the wrong sign in two, and missed the measured coefficients by 8 to 79 μV/K, while it gave another, Fe₂VAl, a false gap of about 1 eV. In later tests with the DFT code on ScAs and WSi₂, whose bands overlap by over 1 eV, it had the right signs, and missed their small coefficients by up to 7 μV/K. In our tests on 16 doped crystals with gaps under 1 eV in r²SCAN, it missed 66 measured coefficients by 20 μV/K in the median, and nine in ten by under 70."}, "notes": ["BoltzTraP2 interpolated the bands from 120 k-points that symmetry leaves distinct, and misses further points near the edges by about 3 meV.", "The undoped values hang on the gap, and the coefficient above all on the assumption that electrons and holes have the same relaxation time. At 300 K they hold only for a perfect crystal, since a real one's defects can outnumber so few carriers.", "Each mass is that of one parabolic band with as many holes and the same conductivity or Seebeck coefficient. Those are of the holes alone, and count the undoped crystal's own among them.", "The values without an axis are for grains of all orientations side by side.", "While one sign of carrier conducts, the coefficient depends on how the relaxation time changes with energy, and not on its length. The second set of values has scattering in proportion to the density of states, which in doped crystals missed measurements by more, nearly always falling short, and sometimes had the wrong sign.", "Doping only moves the Fermi level in the static crystal's bands, which is crude at 10²¹ per cm³. Phonon drag and polarons are left out, and whether the crystal can be so doped or so heated isn't calculated."], "caution": "Some of these results are doubtful; see the notes after them.", "values": {"net_doping_per_cm3": [1e+18, 1e+19, 1e+20, 1e+21], "seebeck_coefficient_microvolt_per_K": {"300 K": [500, 319, 153, 50], "600 K": [-107, 355, 236, 94], "900 K": [-117, 80, 282, 127]}, "seebeck_coefficient_with_scattering_by_density_of_states_microvolt_per_K": {"300 K": [-223, 214, 97, 27], "600 K": [-189, -306, 69, 54], "900 K": [-100, -167, -199, 67]}, "seebeck_coefficient_by_axis_microvolt_per_K": {"a": {"300 K": [499, 320, 153, 49], "600 K": [-106, 353, 235, 92], "900 K": [-114, 80, 280, 125]}, "b": {"300 K": [502, 321, 153, 49], "600 K": [-101, 357, 234, 92], "900 K": [-114, 87, 280, 124]}, "c": {"300 K": [498, 317, 152, 53], "600 K": [-115, 355, 240, 98], "900 K": [-123, 72, 288, 132]}}, "conductivity_over_relaxation_time_1e18_per_ohm_m_s": {"300 K": [0.031, 0.3, 3.0, 27], "600 K": [0.21, 0.32, 2.9, 27], "900 K": [0.97, 0.67, 2.9, 26]}, "conductivity_over_relaxation_time_by_axis_1e18_per_ohm_m_s": {"a": {"300 K": [0.031, 0.31, 3.1, 27], "600 K": [0.22, 0.33, 3.0, 27], "900 K": [0.98, 0.68, 2.9, 26]}, "b": {"300 K": [0.032, 0.32, 3.2, 27], "600 K": [0.21, 0.34, 3.0, 27], "900 K": [0.97, 0.68, 2.9, 27]}, "c": {"300 K": [0.029, 0.28, 2.8, 26], "600 K": [0.21, 0.3, 2.7, 26], "900 K": [0.97, 0.65, 2.7, 26]}}, "undoped_seebeck_coefficient_microvolt_per_K": {"300 K": -340, "600 K": -171, "900 K": -127}, "undoped_seebeck_coefficient_with_scattering_by_density_of_states_microvolt_per_K": {"300 K": -330, "600 K": -141, "900 K": -91}, "undoped_seebeck_coefficient_by_axis_microvolt_per_K": {"a": {"300 K": -340, "600 K": -168, "900 K": -124}, "b": {"300 K": -339, "600 K": -168, "900 K": -124}, "c": {"300 K": -342, "600 K": -177, "900 K": -132}}, "undoped_conductivity_over_relaxation_time_1e18_per_ohm_m_s": {"300 K": 0.015, "600 K": 0.33, "900 K": 1.1}, "undoped_conductivity_over_relaxation_time_by_axis_1e18_per_ohm_m_s": {"a": {"300 K": 0.016, "600 K": 0.34, "900 K": 1.1}, "b": {"300 K": 0.015, "600 K": 0.33, "900 K": 1.1}, "c": {"300 K": 0.014, "600 K": 0.32, "900 K": 1.1}}, "undoped_carriers_of_each_sign_per_cm3": {"300 K": 2e+16, "600 K": 6.2e+17, "900 K": 2.7e+18}, "fermi_level_below_the_valence_band_top_eV": {"300 K": [-0.08, -0.02, 0.07, 0.26], "600 K": [-0.21, -0.11, 0.03, 0.25], "900 K": [-0.31, -0.22, -0.03, 0.23]}, "conductivity_mass_in_electron_masses": {"300 K": [0.92, 0.93, 0.93, 1.1], "600 K": [0.96, 0.96, 0.97, 1.1], "900 K": [1.0, 1.0, 1.0, 1.1]}, "seebeck_mass_in_electron_masses": {"300 K": [1.2, 1.2, 1.4, 1.7], "600 K": [1.4, 1.4, 1.4, 1.7], "900 K": [1.5, 1.5, 1.5, 1.6]}, "highest_power_factor_over_relaxation_time_1e10_W_per_m_K2_s": {"300 K": 7.3, "600 K": 23, "900 K": 43}, "doping_at_that_power_factor_per_cm3": {"300 K": 2e+20, "600 K": 1e+21, "900 K": 1e+21}, "seebeck_coefficient_at_that_power_factor_microvolt_per_K": {"300 K": 126, "600 K": 94, "900 K": 127}, "with_a_coefficient_of_at_least_100_microvolt_per_K": {"highest_power_factor_over_relaxation_time_1e10_W_per_m_K2_s": {"600 K": 23}, "doping_at_that_power_factor_per_cm3": {"600 K": 9e+20}, "seebeck_coefficient_at_that_power_factor_microvolt_per_K": {"600 K": 100}}, "gap_of_these_bands_eV": 0.23}, "structure": {"cell": {"a": 12.68, "b": 7.314, "c": 6.909}, "sites": [["Hg", "4a", 0, 0.1765, 0], ["Hg", "8b", 0.1714, 0.338, 0.4805], ["Se", "4a", 0, 0.1703, 0.613], ["S", "8b", 0.1686, 0.3351, 0.1106]], "relaxed_in": "r²SCAN+rVV10", "starting_structure": "a calculated one from the Alexandria database"}, "ground_state": {"method": "r²SCAN+rVV10", "program": "dft", "energy_above_hull_meV_per_atom": 40, "magnetic_order": "none"}, "notes_on_the_results": {"notes": ["The bands are r²SCAN's, corrected by a fit to HSE06's own levels at 50 k-points. Near the edges the fit misses a point that is left out of it by about 16 meV, on average.", "The bands have a gap of 0.23 eV, against next to no gap or overlap in r²SCAN with spin–orbit coupling.", "Within 0.3 eV of their top, the valence bands have maxima at Γ (one valley) and at Γ (one valley, 0.14 eV lower). Near the valence band's top the fit misses one of HSE06's own levels by 51 meV, so a valley there may be only the fit's, and the holes' masses and coefficients may be well off.", "If the real crystal has a gap, even HSE06 may leave it too narrow or closed, since the structure was relaxed without one, which can move the bonds that set it.", "The undoped crystal's own electrons and holes change the coefficient by 10 μV/K or more up to 10¹⁸ per cm³ at 300 K, up to 10¹⁹ at 600 K and up to 10²⁰ at 900 K, and the second set's often at heavier doping and lower temperature too. Those values, of which some even have their sign reversed, hang on the gap, and on giving electrons and holes the same relaxation time.", "The highest power factor is sought among the dopings of 10¹⁷ to 10²¹ per cm³ that give the coefficient the carriers' own sign, and leave the Fermi level within 0.5 eV of the gap. At 600 and 900 K it is still rising at one of those limits. At 600 K its coefficient is under 100 μV/K in size, so the carriers' own conduction of heat would leave a poor thermoelectric.", "The remaining notes are on the crystal's structure and ground state.", "The ground state's bands, in r²SCAN+rVV10, touch or overlap only slightly, and that functional can close a real gap."]}, "run_times": {"this_property": ["r²SCAN single point (12 atoms, 36 k-points): 13 s on 4 vCPUs (AMD EPYC).", "r²SCAN single point (12 atoms, 300 k-points): 16 s on 16 vCPUs (AMD EPYC).", "r²SCAN single point with band energies, 2 runs (12 atoms, 144 k-points): 27 s (bands at 136 k-points) and 39 s (bands at 394 k-points) on 16 vCPUs (AMD EPYC).", "r²SCAN single point with band energies (12 atoms, 144 k-points, bands at 4 k-points): 30 s on 4 vCPUs (AMD EPYC).", "r²SCAN+SOC single point with band energies, 7 runs (12 atoms, 180 k-points): from 33 s (bands at 22 k-points) to 73 s (bands at 62 k-points) on 16 vCPUs (AMD EPYC), summing to 5.1 min.", "Gaussian-process model of a hybrid's correction to the bands, 4 runs: 2 s each on 4 vCPUs (AMD EPYC), summing to 8 s.", "HSE06+SOC single point with band energies, 7 runs (12 atoms, 3×3×3 k-mesh, bands at 6 k-points, light settings): 1.9 to 2.6 min each on 32 vCPUs (AMD EPYC), summing to 16 min.", "BoltzTraP2, band interpolation and Boltzmann transport (12 atoms, 12 bands, 120 irreducible k-points): 8 s on 4 vCPUs (AMD EPYC).", "BoltzTraP2, band interpolation and search for valleys (12 atoms, 12 bands, 120 irreducible k-points): 6 s on 4 vCPUs (AMD EPYC).", "Together these used 10 vCPU-hours."]}}